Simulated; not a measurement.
{"formula": "FeGe3", "space_group": "P-1", "property": "plasma frequency and Fermi velocity", "method": {"name": "r²SCAN", "program": "The DFT code and BoltzTraP2 26.3.1", "known_error": "In our tests on 28 metals, its plasma frequencies missed the measured ones by 13% in the median and were mostly too high, most of all in the magnets Fe and FeSn, at 1.7 and 2.6 times the measured."}, "notes": ["BoltzTraP2 interpolated the bands from 3421 irreducible k-points. The sums over the Fermi surface are at 300 K, without spin–orbit coupling. The plasma frequency is Drude's, unscreened. All electrons are taken to have one mean free path λ, which isn't calculated. Correlations that make electrons heavier are left out.", "These are the figures of the magnetic order that is given, and can change much with that order.", "The remaining notes are on the crystal's structure and ground state.", "r²SCAN puts the magnetic metals Cr, Fe and Co too low in energy beside many of their compounds, so one that has been made can seem unstable, most of all where that element is among its competing phases.", "r²SCAN can give a metal moments that are too large, or that the real one lacks, and can choose the wrong order."], "caution": "Some of these results are doubtful; see the notes after them.", "structure": {"cell": {"a": 4.669, "b": 4.696, "c": 6.341, "alpha": 83.57, "beta": 69.07, "gamma": 77.72}, "sites": [["Fe", "2i", 0.0258, 0.1053, 0.1797], ["Ge", "2i", 0.1462, 0.3629, 0.7851], ["Ge", "2i", 0.2779, 0.8314, 0.4294], ["Ge", "2i", 0.4645, 0.7647, 0.9118]], "relaxed_in": "r²SCAN", "starting_structure": "a calculated one from the Alexandria database"}, "values": {"plasma_frequency_eV": 1.32, "rms_fermi_velocity_1e5_m_per_s": 2.12, "resistivity_times_mean_free_path_1e-16_ohm_m2": 68.1, "lowest_plasma_frequency_eV": 1.18, "highest_plasma_frequency_eV": 1.54, "resistivity_times_mean_free_path_along_best_axis_1e-16_ohm_m2": 57.3, "resistivity_times_mean_free_path_along_worst_axis_1e-16_ohm_m2": 77.3}, "ground_state": {"method": "r²SCAN", "program": "dft", "energy_above_hull_meV_per_atom": 277, "magnetic_order": "antiferromagnetic"}, "notes_on_the_results": {"notes": ["The plasma frequency is 1.54 eV at 11° from [1−10], 1.20 at 16° from c and 1.18 at 17° from [11−1], with a root mean square of 1.32. On their own k-mesh, these sums have 0.23 states per eV and atom at the Fermi level.", "The resistivity times λ is 57.3 × 10⁻¹⁶ Ω m² at 26° from [1−10], 73.1 at 17° from [11−1] and 77.3 at 20° from [111], with a harmonic mean of 68.1.", "In this method it has few carriers, whose number rests on a slight overlap of the bands, so these figures are only rough.", "The remaining notes are on the crystal's structure and ground state.", "Against the structure on which the magnetic orders were first compared, the lowest one's relaxation strains the crystal by up to 1.5%."]}, "run_times": {"this_property": ["r²SCAN single point with band energies, 12 runs (16 atoms, 432 k-points, spin-polarised): from 87 s (bands at 162 k-points) to 3.0 min (bands at 684 k-points) on 16 vCPUs (AMD EPYC), summing to 28 min.", "BoltzTraP2, band interpolation and Boltzmann transport, 3 runs (16 atoms, 10 bands): from 4 s (162 irreducible k-points) to 8 s (1,202 irreducible k-points) on 4 vCPUs (AMD EPYC), summing to 16 s.", "BoltzTraP2, band interpolation and Boltzmann transport (16 atoms, 10 bands, 3,421 irreducible k-points): 22 s on 32 vCPUs (AMD EPYC).", "Together these used 7.7 vCPU-hours."]}}